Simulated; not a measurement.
{"formula": "ZnO", "space_group": "P6_3mc", "property": "point defect", "of": {"defect": "interstitial Si"}, "method": {"name": "HSE06 supercell at one k-point, with the atoms relaxed from where r²SCAN left them after a search in PBEsol, and corrected for its size, with r²SCAN's changes of energy in a larger supercell of 140 atoms", "program": "VASP 6.6.1, with our DFT code for the band gap and the permittivities, and pydefect 0.10.1 for the correction", "known_error": "This sort of defect wasn't checked systematically, but donors' levels deeper than 0.1 eV were 0.3 eV from measured ones on average, and anion vacancies' 0.5 eV; those tests had no larger supercell and no relaxation in the hybrid. This method failed a later check on impurities of many sorts, though it would have passed without the cases in Ge. It missed 11 of 52 measured levels, and we allowed at most a fifth. With each missed one put at a band edge, it was off by 17% of the gap on average, and a guess of mid-gap by 24%. That leaves out 54 more, which it hadn't settled or hadn't been run for. Of the 33 in hosts other than Ge it missed 2, and was off by 9%, against that guess's 24%."}, "notes": ["Charges from +4 to 0 were calculated, in a supercell of 72 atoms whose images lie 9.7 Å apart. There, at one mean-value k-point, away from Γ, VASP relaxed 18 defect structures with PBEsol, and then, with r²SCAN, the best at each charge that the defect held. A relaxation stops, often at its first step in the second functional, once it is predicted to gain under 4 meV more in the first or 8 meV in the second, and that gain is counted. One that runs out of steps may have up to 50 meV left. The size correction (after Kumagai and Oba) uses a static permittivity of 8.8 to 9.7 by axis.", "Only its likeliest places were calculated, so a lower one may have been missed. Only the nearest neighbours are listed, so longer bonds may be left out.", "The remaining notes are on the crystal's structure and ground state.", "The gap of an oxide of Zn, Cd, In or tetravalent Sn in r²SCAN is often half the real one."], "caution": "Some of these results are doubtful; see the notes after them.", "values": {"host_band_gap_eV": 2.53, "stable_charges": null, "transition_levels": [{"charges": "+4/+3", "above_valence_band_eV": null, "below_conduction_band_eV": null}, {"charges": "+3/+2", "above_valence_band_eV": null, "below_conduction_band_eV": null}, {"charges": "+2/+1", "above_valence_band_eV": null, "below_conduction_band_eV": null}, {"charges": "+1/0", "above_valence_band_eV": null, "below_conduction_band_eV": null}]}, "structure": {"cell": {"a": 3.235, "c": 5.212}, "sites": [["Zn", "2b", "1/3", "2/3", 0], ["O", "2b", "1/3", "2/3", 0.3795]], "relaxed_in": "r²SCAN", "starting_structure": "a measured one from the Crystallography Open Database"}, "ground_state": {"method": "r²SCAN", "program": "our DFT code", "energy_above_hull_meV_per_atom": 0, "magnetic_order": "none"}, "notes_on_the_results": {"notes": ["VASP then relaxed the perfect cell and four of the defect's structures in HSE06, on the same lattice. The perfect cell's atoms hardly moved. The valence-band top is the perfect cell's highest level, moved by r²SCAN's step from its k-point to the true top, and the gap of 2.5 eV is HSE06's by our DFT code.", "With r²SCAN, VASP also relaxed the states that are stable or nearly so in a larger supercell, of 140 atoms whose images lie 12.4 Å apart, and corrected them likewise. That changed their energies by +0.01 eV at +4, +0.02 eV at +3 and +0.20 eV at +2. HSE06 wasn't run in that cell, and its energies at those charges are given the same changes.", "As the Fermi level rises through the gap, the defect's charge seems to go from +4 to +3, then +2, then +1, then 0. (+4/+3) isn't settled: at a charge of +3, no state was found that holds its electron, but with a calculated band mass of 0.2 free-electron masses that would be bound too tightly for a hydrogen-like model. Whatever that state's energy, the charges +4 and +2 cross 2.31 eV above the valence-band top and 0.22 eV below the conduction-band bottom. (+3/+2) isn't settled: at a charge of +3, no state was found that holds its electron, but with a calculated band mass of 0.2 free-electron masses that would be bound too tightly for a hydrogen-like model. The charge of +2 may not be stable at all, since the state at a charge of +3 may lie lower. (+2/+1) is shallow: no deeper state of its electron was found, and a hydrogen-like model with a calculated band mass of 0.2 free-electron masses binds it by roughly 0.13 eV. (+1/0) is shallow: no deeper state of its electron was found, and a hydrogen-like model with a calculated band mass of 0.2 free-electron masses binds it by roughly 0.034 eV. No negative state was found to be stable in the gap.", "Counting from the valence-band top, the study from r²SCAN's energies, in the same gap, has (+4/+2) unsettled at 2.22 eV; (+2/+1) shallow, about 0.13 eV from the conduction-band bottom by a hydrogen-like model; (+1/0) shallow, about 0.034 eV from the conduction-band bottom by a hydrogen-like model.", "At a charge of +2, it has 3 O at 1.70 Å, and 3 Zn atoms have moved 0.7 to 0.8 Å away from it. At a charge of +4, it has 4 O at 1.63 to 1.66 Å, and 2 O atoms have moved 0.7 to 1.0 Å towards it.", "In HSE06 some of the charge is in a band at a charge of +1, so that state is left out.", "The defect's own relaxation in HSE06 gained 0.01 eV at +4, 0.01 eV at +3 and 0.02 eV at +2.", "No run was made at a negative charge, since the search stops where PBEsol shows no level of the defect's own for more electrons, so such a state isn't ruled out.", "These further numbers aren't settled. A state at a charge of +1 isn't counted, since some of the charge is in a band. If it is counted, then by HSE06's own states, at +4, +3, +2 and +1, (+2/+1) lies 0.17 eV inside the conduction band, and (+4/+3) lies 0.35 eV inside the conduction band. The energy of so spread an electron depends on the cell. At its one k-point, the perfect crystal's lowest empty level lies 0.88 eV above the conduction-band bottom, and the electron gains up to 0.15 eV by exchange with itself.", "HSE06 often makes so wide a gap too narrow, by a few tenths of an eV or, in the widest, by over 2 eV, so levels may lie further from one edge or both than is given, and one just inside the true gap may be missed.", "This defect has settled charges or levels only in r²SCAN, so no other functional confirms them. The defect wasn't calculated in DD-RSH-CAM.", "Across a series of dopants between the atoms in this crystal, r²SCAN and HSE06 agree on the trend of the levels that both give as values. Among 7 dopants, 15 pairs of those levels have the same charges and lie at least 5% of the gap apart in some functional, and both put 15 of these pairs in the same order. That leaves out any level that one of them doesn't settle, on which they may agree less. On whether a dopant can turn positive, negative, both or neither anywhere in the gap, they agree for 7 of the 7 whose stable charges both give. DD-RSH-CAM has too few of those levels to be compared."]}, "run_times": {"this_property": ["Our DFT code, r²SCAN single point (4 atoms, 245 k-points): 4 s on 4 vCPUs (Intel Xeon Platinum 8488C).", "Our DFT code, HSE06 single point with band energies (4 atoms, 405 k-points, bands at 1 k-point): 16 s on 16 vCPUs (AMD EPYC).", "Our DFT code, r²SCAN single point with band energies (4 atoms, 486 k-points, bands at 4 k-points): 6 s on 4 vCPUs (Intel Xeon Platinum 8488C).", "Our DFT code, r²SCAN DFPT Γ-point phonons, permittivity and Born charges with their ground state (4 atoms, 600 k-points, further k-points of its own for the field's response): 44 s on 4 vCPUs (Intel Xeon).", "pydefect, finite-size charge corrections, 23 runs: 1 to 3 s each on 4 vCPUs (AMD EPYC), summing to 53 s.", "Its runs, timed or not, include those on the perfect crystal, and the semilocal search for the defect's structures."]}}